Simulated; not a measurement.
{"formula": "Ni2GaAs", "space_group": "P2_1/c", "property": "plasma frequency and Fermi velocity", "method": {"name": "r²SCAN", "program": "The DFT code and BoltzTraP2 26.3.1", "known_error": "In our tests on 28 metals, its plasma frequencies missed the measured ones by 13% in the median and were mostly too high, most of all in the magnets Fe and FeSn, at 1.7 and 2.6 times the measured."}, "notes": ["BoltzTraP2 interpolated the bands from 1887 irreducible k-points. The sums over the Fermi surface are at 300 K, without spin–orbit coupling. The plasma frequency is Drude's, unscreened. All electrons are taken to have one mean free path λ, which isn't calculated. Correlations that make electrons heavier are left out."], "values": {"plasma_frequency_eV": 3.89, "rms_fermi_velocity_1e5_m_per_s": 5.04, "resistivity_times_mean_free_path_1e-16_ohm_m2": 17.0, "lowest_plasma_frequency_eV": 3.55, "highest_plasma_frequency_eV": 4.19, "resistivity_times_mean_free_path_along_best_axis_1e-16_ohm_m2": 14.5, "resistivity_times_mean_free_path_along_worst_axis_1e-16_ohm_m2": 20.7}, "structure": {"cell": {"a": 7.017, "b": 5.748, "c": 5.32, "beta": 90.3}, "sites": [["Ni", "4e", 0.1088, 0.1966, 0.4934], ["Ni", "4e", 0.3624, 0.6883, 0.0048], ["Ga", "4e", 0.3801, 0.1052, 0.1947], ["As", "4e", 0.1354, 0.5759, 0.3091]], "relaxed_in": "r²SCAN", "starting_structure": "a calculated one from the Alexandria database"}, "ground_state": {"method": "r²SCAN", "program": "dft", "energy_above_hull_meV_per_atom": 26, "magnetic_order": "none"}, "notes_on_the_results": {"notes": ["The plasma frequency is 4.19 eV at 17° from c, 3.92 at 17° from the normal to the bc plane and 3.55 along b, with a root mean square of 3.89. On their own k-mesh, these sums have 0.31 states per eV and atom at the Fermi level.", "The resistivity times λ is 14.5 × 10⁻¹⁶ Ω m² at 10° from c, 16.9 at 10° from the normal to the bc plane and 20.7 along b, with a harmonic mean of 17.0."]}, "run_times": {"this_property": ["r²SCAN single point with band energies, 9 runs (16 atoms, 200 k-points): from 18 s (bands at 108 k-points) to 2.7 min (bands at 629 k-points) on 16 vCPUs (Intel Xeon), summing to 7.2 min.", "BoltzTraP2, band interpolation and Boltzmann transport, 4 runs (16 atoms, 7 bands): from 2 s (108 irreducible k-points) to 14 s (1,887 irreducible k-points) on 4 vCPUs (AMD EPYC), summing to 23 s.", "Together these used 1.9 vCPU-hours."]}}